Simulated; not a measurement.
{"formula": "Rb3Ti2Br9", "space_group": "Cmc2_1", "property": "orbital make-up of the electronic states", "method": {"name": "r²SCAN+U+rVV10 (U = 1.4 eV on Ti), with Löwdin's projections of the states", "program": "our DFT code", "known_error": "In our tests on eleven compounds of Cr to Ni, VASP's U, which acts on other orbitals than our DFT code's, gave the d states 1 to 9 points more of the valence edge, in one made the lowest empty state another band's, and moved the d states' centre up by up to 0.4 eV and the anion's p down by up to 0.6 in the five where those were compared, while another choice of orbitals often changes a share by 10 to 60% of itself."}, "notes": ["Our DFT code projects the states on free atoms' orbitals, made orthogonal by Löwdin's method, and our own script averages over energy, so counts and shares are approximate.", "A shell's centre is the mean energy of the middle 80% of its filled states, over all its element's atoms, and its marks are the means around their 10% and 90% points. Its count includes its share of the bonds, so a formally empty shell has one too.", "Energies are from the valence-band top, and states are counted down to −17 eV. A shell may have gaps between its marks, so its centre is a mean and needn't be a level. Weight in a distant band can pull a mark far out, and the centre too.", "The U lowers the filled states of the shell that it acts on and raises the empty ones, so these figures depend on its size.", "The shares of the highest filled and the lowest empty state are means over any states that are degenerate with them. Those within 0.3 eV can differ, since a flatter band nearby can outweigh that state.", "The rest of the states lies in shells that aren't named, such as most elements' outer s, or in no orbital, as between the atoms. Most metals' empty p shells aren't projected on, so their neighbours' counts and shares take in part of that weight.", "These states are calculated without spin–orbit coupling, which would split Br 4p and Rb 4p.", "The remaining notes are on the crystal's structure and ground state.", "In our tests on five chlorides and bromides, the gap in r²SCAN with a U was up to 1.5 eV too narrow.", "r²SCAN+U+rVV10 can choose the wrong magnetic order, or give one to a crystal that really has none.", "A U can give moments to a compound with one d electron that really has none, as it does the metal SrVO₃, and VO₂, whose ions really pair.", "With a U, an order of the d orbitals can distort a crystal far more than it really does."], "caution": "The crystal's structure or ground state is in some doubt; see the notes after the results.", "values": {"filled_shells": {"Rb 4p": {"electrons_per_atom": 6.0, "centre_eV": -10.48, "lower_mark_eV": -10.5, "upper_mark_eV": -10.4}, "Ti 3d": {"electrons_per_atom": 2.5, "centre_eV": -2.3, "lower_mark_eV": null, "upper_mark_eV": -0.1}, "Br 4p": {"electrons_per_atom": 5.5, "centre_eV": -2.63, "lower_mark_eV": -4.0, "upper_mark_eV": -1.4}}, "shares_within_0.3_eV_of_the_valence_band_top_percent": {"Ti 3d": 70, "Br 4p": 28, "the rest": 2}, "shares_within_0.3_eV_of_the_conduction_band_bottom_percent": {"Ti 3d": 86, "Br 4p": 12, "the rest": 2}, "shares_of_the_highest_filled_state_percent": {"Ti 3d": 67, "Br 4p": 32, "the rest": 1}, "shares_of_the_lowest_empty_state_percent": {"Ti 3d": 85, "Br 4p": 11, "the rest": 4}, "other_spins_edge_below_the_valence_band_top_eV": 1.04, "other_spins_edge_above_the_conduction_band_bottom_eV": 0.51, "top_and_bottom_have_opposite_spins": false}, "structure": {"cell": {"a": 7.363, "b": 12.902, "c": 18.626}, "sites": [["Rb", "4a", 0, 0.0068, 0], ["Rb", "4a", 0, 0.3241, 0.3219], ["Rb", "4a", 0, 0.338, 0.6792], ["Ti", "4a", 0, 0.3366, 0.094], ["Ti", "4a", 0, 0.3431, 0.9086], ["Br", "4a", 0, 0.1679, 0.1633], ["Br", "4a", 0, 0.1779, 0.836], ["Br", "4a", 0, 0.4992, 0.5047], ["Br", "8b", 0.2412, 0.2579, 0.9995], ["Br", "8b", 0.2465, 0.0869, 0.6641], ["Br", "8b", 0.2477, 0.4268, 0.8377]], "relaxed_in": "r²SCAN+U+rVV10 (U = 1.4 eV on Ti)", "starting_structure": "a calculated one from the Materials Cloud three-dimensional crystals database, as copied in the data set Massive Atomic Diversity"}, "ground_state": {"method": "r²SCAN+U+rVV10", "program": "our DFT code", "energy_above_hull_meV_per_atom": 0, "magnetic_order": "ferromagnetic", "kind_of_order_is_decided_in_this_method": false}, "notes_on_the_results": {"notes": ["Part of Ti 3d lies far down, among the s bands, which pull its lower mark down to −6.0 eV, so that isn't given as a value.", "The highest energy at which Rb 4p holds most of the states is −10.39 eV, and the next band begins 5.20 eV above that.", "The remaining notes are on the crystal's structure and ground state.", "The crystal's relaxation began in space group P6_3/mmc with 28 atoms in the primitive cell, and didn't keep that symmetry.", "The magnetic order is undecided, since the lowest states are too close to rank with confidence.", "The gap depends on the order: in r²SCAN+U+rVV10 and on the same k-points, another state, with opposed spins and no net moment, has a gap that is 0.07 eV wider.", "The electrons with a U may settle in several states, and this is the lowest that a search found in this cell."]}, "run_times": {"this_property": ["Our DFT code, r²SCAN+U+rVV10 single point with density of states (28 atoms, 48 k-points, 243-point k-mesh for the density of states, spin-polarised): 7.4 min on 16 vCPUs (AMD EPYC)."]}}